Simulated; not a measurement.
{"formula": "Ni2Pd5", "space_group": "I4/mmm", "property": "surface energy and work function", "of": {"face": "(1 0 7)", "termination": "NiPd2, with Pd at 0.14 Å beneath it as cut"}, "method": {"name": "r²SCAN on a slab", "program": "dft", "known_error": "In our r²SCAN tests on four faces of Fe and Ni, work functions were 0.25 to 1.0 eV too low, and Fe's mean surface energy matched measurement; other magnets' are untested."}, "notes": ["The slab was started in the crystal's magnetic order, and no other was tried at the face.", "The surface stress is rough: in our test on one face of a metal, it went from 0.8 to 1.9 N/m with the mesh and the thickness.", "The moments are sizes, for each element's outermost atoms, however deep those lie. Each is within a sphere whose radius is about 0.4 of its atom's shortest bond, so a change in that bond at the face changes the value by that alone.", "The cut breaks 29.6 Pd–Pd (2.73 to 2.79 Å), 9.1 Ni–Ni (2.39 to 2.73 Å) and 9.1 Ni–Pd (2.60 Å) bonds per nm², for the two new faces together.", "The slab is bare and stoichiometric. A learned potential (PET-OMat) chose its cut and starting positions, from which r²SCAN relaxed it. A reconstruction may have been missed, and no other thickness was tried.", "The remaining notes are on the crystal's structure and ground state.", "r²SCAN can give a metal moments that are too large, or that the real one lacks, and can choose the wrong order."], "values": {"surface_energy_J_per_m2": 1.63, "work_function_eV": 5.03, "tensile_surface_stress_averaged_over_directions_N_per_m": 2.2, "outer_atoms_move_out_from_slab_middle_A": {"Pd": -0.01, "Ni": -0.17}, "moment_within_spheres_of_topmost_atoms_μB": {"Ni": 1.11, "Pd": 0.3}, "their_moment_within_spheres_in_the_crystal_μB": {"Ni": 0.91, "Pd": 0.3}}, "structure": {"cell": {"a": 2.728, "c": 25.859}, "sites": [["Ni", "4e", 0, 0, 0.2774], ["Pd", "2a", 0, 0, 0], ["Pd", "4e", 0, 0, 0.1554], ["Pd", "4e", 0, 0, 0.4228]], "relaxed_in": "r²SCAN", "starting_structure": "a calculated one from the Alexandria database", "slab": {"atoms": 35, "thickness_A": 11.0, "surface_cell": {"a": 2.73, "b": 16.13, "gamma": 94.9}}}, "ground_state": {"method": "r²SCAN", "program": "dft", "energy_above_hull_meV_per_atom": 27, "magnetic_order": "ferromagnetic"}, "notes_on_the_results": {"notes": ["The remaining notes are on the crystal's structure and ground state.", "Another structure of this formula, one from our own calculations in space group I4/mmm too but with its atoms arranged differently, lies 25 meV per atom below the crystal."]}, "run_times": {"this_property": ["The learned potential PET-OMat, first guess at the structure, which DFT may not use (7 atoms): 7 s on 4 vCPUs (AMD EPYC).", "The learned potential PET-OMat, screening and relaxations of candidate slabs, 3 runs (at most 96 atoms): from 24 s (1 face) to 93 s (14 faces) on 16 vCPUs, summing to 2.8 min.", "r²SCAN relaxation in a fixed cell, 5 runs (spin-polarised, cell with vacuum): from 13 s (7 atoms, 196 k-points, 3 steps) to 8.7 min (56 atoms, 28 k-points, 7 steps) on 16 vCPUs (AMD EPYC), summing to 17 min.", "r²SCAN single point, 7 runs (spin-polarised): from 59 s (7 atoms, 2,400 k-points) to 6.8 min (56 atoms, 60 k-points, cell with vacuum) on 16 vCPUs (AMD EPYC), summing to 22 min.", "r²SCAN single point, 2 runs (7 atoms, 400 k-points, spin-polarised, cell with vacuum): 29 s each on 4 vCPUs (AMD EPYC).", "Together these used 11 vCPU-hours.", "These runs were for 5 cuts of its faces together."]}}